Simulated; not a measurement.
{"formula": "CaPdIrO6", "space_group": "P-31c", "property": "Mössbauer parameters", "of": {"nucleus": "193Ir"}, "method": {"name": "r²SCAN", "program": "dft", "known_error": "These runs use the DFT code's usual PAW data, as the ground state did."}, "notes": ["The hyperfine field rests on the calculated magnetic order, leaves out its orbital and dipolar parts, which can be as large, and isn't given as a value. It has hardly been tested at this nucleus, and may be several times off.", "Spin–orbit coupling is left out, which can move the gradients at and beside Ir. In our tests it moved some heavy elements' by next to nothing, and Bi's in Bi₂Se₃ by over half.", "The gradients are those of the magnetic state, whose order, uneven filling of the orbitals or slight distortion can give a site a gradient or an asymmetry that the structure's symmetry forbids.", "The gradient at Ir depends on how its open d shell is filled, which spin–orbit coupling, left out here, can change. In our tests on four salts of Fe with nearly degenerate d orbitals, the splittings were mostly 1.6 to 3 times too large.", "The remaining notes are on the crystal's structure and ground state.", "The magnetic orders were compared without spin–orbit coupling, which is strong on Ir, and can change which is lowest.", "r²SCAN can choose the wrong magnetic order, or give one to a crystal that really has none."], "caution": "The crystal's structure or ground state is in some doubt; see the notes after the results.", "values": {"sites": {"Ir": {"isomer_shift_mm_per_s": 0.87, "quadrupole_splitting_mm_per_s": 1.43, "Vzz_1e21_V_per_m2": 9.29, "asymmetry": 0, "Vzz_axis": "along c", "contact_hyperfine_field_T": null}}}, "structure": {"cell": {"a": 5.168, "c": 9.963}, "sites": [["Ca", "2b", 0, 0, 0], ["Pd", "2c", "1/3", "2/3", 0.25], ["Ir", "2d", "2/3", "1/3", 0.25], ["O", "12i", 0.0092, 0.3691, 0.6434]], "relaxed_in": "r²SCAN", "starting_structure": "a calculated one from the Alexandria database"}, "ground_state": {"method": "r²SCAN", "program": "dft", "energy_above_hull_meV_per_atom": 14, "magnetic_order": "antiferromagnetic"}, "notes_on_the_results": {"notes": ["The parameters are for atoms at rest. Velocities are for the γ ray of 73 keV. The splitting has the sign of eQVzz, for the ground level's tabulated quadrupole moment Q of +751 mb (Stone, IAEA, INDC(NDS)-0833, 2021).", "At Ir the calculation gives a contact hyperfine field of size 81.4 T.", "By Löwdin's projections in the DFT code, Ir's d orbitals hold 6.57 electrons, and dxy + dx²−y² − (dxz + dyz)/2 − dz² is −0.01, with z along the axis of Vzz. These counts move charge from anions to cations, so they compare only between sites with like neighbours, and to about 0.03 electron. A positive imbalance makes Vzz more positive, but uneven p orbitals, which aren't counted, often outweigh it.", "The isomer shift is against Ir metal, from the density at the nucleus by a straight line that is fitted to the measured shifts of 7 sites. So few sites make the known error itself unsure, and five of them are complex ions, which we calculated in salts of our own choice.", "The remaining notes are on the crystal's structure and ground state.", "Without a U, the gap in r²SCAN of a compound with moments on an open d shell can be several times too narrow."]}, "run_times": {"this_property": ["r²SCAN single point with electric field gradients (18 atoms, 196 k-points, spin-polarised): 2.6 min on 4 vCPUs (Intel Xeon).", "r²SCAN single point (18 atoms, 196 k-points, spin-polarised): 23 s on 16 vCPUs (AMD EPYC).", "Together these used 16 vCPU-minutes."]}}